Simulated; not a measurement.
{"formula": "C7H3N2O6Rb", "space_group": "C2/c", "property": "electronic permittivity and Born charges", "method": {"name": "HSE06 perturbation theory, with the ions held, on the structure from r²SCAN+rVV10", "program": "dft", "known_error": "In our tests of HSE06 on 19 crystals without moments, the electronic permittivity was typically 2% from the measured one, and at worst 35% too low, but no tested crystal was molecular or hydrogen-bonded."}, "notes": ["The indices and the reflectance, at normal incidence, hold well below the gap and above the vibrations, and the polarisability is by Clausius and Mossotti's relation. A single permittivity is a mean over directions, and the single index and the reflectance follow from the mean electronic permittivity. The principal indices are listed lowest first, and the birefringence is their spread.", "Tensors have x along a and y in the plane of a and b, and a Born tensor is that of the atom at its site's listed position, with a row for each direction of the field. An element's sites are numbered in the structure's order.", "The structure's stability wasn't tested in HSE06.", "The remaining notes are on the crystal's structure and ground state.", "The gap in r²SCAN+rVV10 is typically 20 to 30% too narrow, by our tests."], "caution": "The crystal's structure or ground state is in some doubt; see the notes after the results.", "values": {"electronic_permittivity": 2.6, "refractive_index": 1.61, "principal_refractive_indices": [1.416, 1.675, 1.725], "birefringence": 0.309, "reflectance_below_the_gap": 0.055, "electronic_polarisability_Å3_per_formula_unit": 18.8, "electronic_permittivity_tensor": [[2.21, 0, -0.4], [0, 2.81, 0], [-0.4, 0, 2.77]], "born_charges_e": [{"site": "Rb", "mean": 1.37, "tensor": [[1.17, 0, -0.23], [0, 1.58, 0], [-0.16, 0, 1.35]]}, {"site": "C1", "mean": 0.11, "tensor": [[0.09, 0, -0.12], [0, -0.13, 0], [-0.11, 0, 0.37]]}, {"site": "C2", "mean": -0.33, "tensor": [[-0.18, 0, 0.19], [0, -0.35, 0], [0.27, 0, -0.45]]}, {"site": "C3", "mean": 1.58, "tensor": [[1.35, 0, -1.0], [0, 2.18, 0], [-0.77, 0, 1.22]]}, {"site": "C4", "mean": 0.07, "tensor": [[0.06, -0.12, 0.01], [-0.07, 0.09, -0.01], [-0.06, 0.22, 0.06]]}, {"site": "C5", "mean": -0.25, "tensor": [[-0.07, 0.09, 0.2], [0.08, -0.28, -0.12], [0.23, -0.03, -0.41]]}, {"site": "O1", "mean": -1.32, "tensor": [[-1.27, -0.43, 0.57], [-0.27, -1.53, 0.31], [0.45, 0.45, -1.17]]}, {"site": "O2", "mean": -0.91, "tensor": [[-0.46, 0.22, 0.18], [0.19, -1.49, -0.21], [0.15, -0.1, -0.78]]}, {"site": "O3", "mean": -0.98, "tensor": [[-0.62, -0.02, 0.41], [-0.07, -0.79, 0.32], [0.5, 0.17, -1.52]]}, {"site": "N", "mean": 1.7, "tensor": [[0.85, -0.34, -0.77], [-0.35, 2.02, 0.11], [-0.84, 0.16, 2.23]]}, {"site": "H1", "mean": 0.24, "tensor": [[0.22, 0, 0], [0, 0.31, 0], [-0.05, 0, 0.21]]}, {"site": "H2", "mean": 0.21, "tensor": [[0.19, 0, -0.03], [0.03, 0.2, 0.02], [-0.01, 0.01, 0.25]]}]}, "structure": {"cell": {"a": 10.058, "b": 18.461, "c": 7.391, "beta": 138.51}, "sites": [["Rb", "4e", 0, 0.0451, 0.25], ["C", "4e", 0, 0.6342, 0.25], ["C", "4e", 0, 0.7868, 0.25], ["C", "4e", 0, 0.869, 0.25], ["C", "8f", 0.0523, 0.251, 0.9592], ["C", "8f", 0.0542, 0.3262, 0.9568], ["O", "8f", 0.0128, 0.1006, 0.9145], ["O", "8f", 0.096, 0.4315, 0.1625], ["O", "8f", 0.2051, 0.3314, 0.3909], ["N", "8f", 0.1222, 0.366, 0.1857], ["H", "4e", 0, 0.5757, 0.25], ["H", "8f", 0.092, 0.222, 0.1218]], "relaxed_in": "r²SCAN+rVV10", "starting_structure": "a measured one from the Crystallography Open Database"}, "ground_state": {"method": "r²SCAN+rVV10", "program": "dft", "energy_above_hull_meV_per_atom": 508, "magnetic_order": "none"}, "notes_on_the_results": {"notes": ["The remaining notes are on the crystal's structure and ground state.", "Its volume ends 6% smaller than in the measured structure from which it began."]}, "run_times": {"this_property": ["HSE06 single point (38 atoms, 9 k-points): 20 s on 16 vCPUs (Intel Xeon).", "HSE06 DFPT permittivity and Born charges with their ground state (38 atoms, 9 k-points, further k-points of its own for the field's response): 2.6 min on 16 vCPUs (Intel Xeon).", "Together these used 46 vCPU-minutes."]}}